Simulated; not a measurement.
{"property": "adsorption energy", "adsorbate": "W(CO)6", "adsorbate_name": "hexacarbonyltungsten", "adsorbate_formula": "C6O6W", "surface": "bare NiSi(010), in the setting Pnma, whose b is the shortest axis", "series": ["Adsorption of the metal carbonyls on bare NiSi(010), in the setting Pnma, whose b is the shortest axis, changing the metal", "Adsorption of compounds of W on bare NiSi(010), in the setting Pnma, whose b is the shortest axis, changing the ligands", "Adsorption of W(CO)6 on bare silicides and aluminides, changing the compound"], "definition": "The energy of the slab with one adsorbate, less those of the relaxed clean slab and the free adsorbate, so that a negative one means binding. It has no zero-point, thermal or spin–orbit term.", "method": "Plane-wave PAW DFT, with a dipole correction and Gaussian smearing of 0.2 eV, extrapolated to none. r²SCAN+rVV10 relaxed the slabs at a cutoff of 570 eV with a shifted 2×2 mesh, and their energies are single points with a shifted 3×3 mesh. rev-vdW-DF2 and vdW-DF2 each relaxed the lowest structure and its references again, with no search of its own (so a looser form may be lower in it) and with the slab scaled to its own lattice, at 510 eV (570 for vdW-DF2). The free adsorbate is in a box, at Γ with 0.01 eV of smearing, relaxed from a conformer that the learned potential OrbMol chose. The DFT code's cutoffs are the middle of a smooth edge, and its single points have its search for lower electronic states. The slab's runs have no spin, and that with the adsorbate was tested for a magnetic state.", "slab": "The slab was cut from the bulk crystal, with 5 atomic layers. The lowest 2 are held at the bulk's places. Its cell has 40 Ni and 40 Si, and one adsorbate on one side, which is 0.89 per nm².", "search": "The learned potential PET-MAD with D3 and another learned potential proposed poses from 240 starts and 64 further moves. DFT took a few steps in 10 trials, and went on to relax 4. The search was for the whole molecule, and didn't look for its reactions, whose products may lie much lower. Starts were put in contact, so a barrier may lie between the gas and a structure here.", "known_errors": "This sort of face wasn't checked against measurements. On others r²SCAN+rVV10 mostly bound small adsorbates too strongly, with mean errors of 23% for atoms, radicals and CO on bare metals, 31% for other molecules there and 41% on bare conducting compounds. Against the RPA on its own structures, on Cu, Ru, Mo and TiN, r²SCAN+rVV10 bound molecules more strongly by 0.42 eV on average (44%, in 38 cases), and atoms and radicals by 0.45 eV (12%, in 17). rev-vdW-DF2 did so by 21% and 13%. In 70 random cases, two searches that were at least as thorough as this one differed by over 0.05 eV in five (by up to 1.2 eV, or about 50%), and in a sixth only one of them found a minimum with the molecule whole. So a lower structure is missed in a few per cent or more. In 25 cases, 1.3 to 2 times the area moved the energy by 0.02 eV on average (1%), and 0.19 at most. On ten metallic faces two more held layers moved CO's and O's energies by 0.06 eV on average (2%), and by 0.13 at most.", "notes": ["This five-layer slab takes a (1×2) distortion of up to 0.5 Å, which is calculated and not a measured one, and an adsorbate can change it.", "The energies here count from a higher, metastable form."], "adsorption_energy_eV": {"r²SCAN+rVV10": -1.85, "rev-vdW-DF2": -1.57, "vdW-DF2": null}, "why_null": {"vdW-DF2": "It didn't keep this form in that functional. It is split into C5O5W (bonded to the surface's Ni and Si) and CO (bonded to the surface's Ni). Within the adsorbate 1 W–C bond opened."}, "agreement": "The 2 functionals agree on the sign. They span 0.28 eV, or 15% of r²SCAN+rVV10's value.", "in_r²SCAN+rVV10": {"geometry": {"about": "A bond here is a distance within 0.4 Å of the sum of two covalent radii, or 0.3 Å with H.", "binding": "2 of its C are each bonded to 1 Ni of the surface; 1 of its C is bonded to 1 Si of the surface; 2 of its O are each bonded to 1 Si of the surface. Within the slab 2 Ni–Si bonds opened.", "bonds_to_the_surface": {"adsorbate C (which had bonds to 1 O and 1 W) to surface Ni": {"ang": [1.88, 1.88], "bond_index_ICOBI": [0.5, 0.51]}, "adsorbate C (which had bonds to 1 O and 1 W) to surface Si": {"ang": [1.85], "bond_index_ICOBI": [0.93]}, "adsorbate O (which had bonds to 1 C) to surface Si": {"ang": [1.78, 1.81], "bond_index_ICOBI": [0.54, 0.56]}}, "height_of_its_lowest_C_over_the_outermost_Ni_and_Si_ang": 1.47, "its_most_changed_bonds_free_and_adsorbed_ang": {"W–C": [[2.048, 2.359], [2.048, 2.17], [2.048, 1.989], [2.048, 2.03]], "C–O": [[1.142, 1.301], [1.142, 1.275], [1.142, 1.162], [1.142, 1.146]]}, "largest_move_in_the_slab_but_for_H_ang": {"Si": 0.42}, "shortest_distance_to_its_periodic_images_ang": 4.58}, "parts_of_the_energy_eV": {"straining_the_slab": 0.82, "straining_the_adsorbate": 3.58, "between_its_periodic_images_without_the_slab": -0.02, "joining_the_two_in_those_shapes": -6.24}, "rVV10's_term_within_the_whole_eV": -0.83, "bader_charges_e": {"net_on_the_adsorbate's_atoms": -2.28, "at_its_closest_bonds_before_and_after": {"surface Ni": [-0.53, -0.13], "adsorbate C (which had bonds to 1 O and 1 W)": [0.9, 0.78], "adsorbate O (which had bonds to 1 C)": [-1.17, -1.42], "surface Si": [0.27, 1.04]}}, "dipole_of_the_free_adsorbate_debye": 0.0, "work_function_clean_and_covered_eV": [4.81, 5.13], "d_band_centre_of_the_clean_site_from_the_fermi_level_eV": {"Ni": -1.97}, "other_relaxed_structures": [{"binding": "Its W is bonded to 1 Ni of the surface; 2 of its O are each bonded to 1 Si of the surface; 1 of its C is bonded to 1 Ni and 1 Si of the surface; 1 of its C is bonded to 1 Ni of the surface; 1 of its C is bonded to 1 Si of the surface. Within the slab 4 Ni–Si bonds opened.", "closest_bonds": ["adsorbate W (which had bonds to 6 C) to surface Ni, 2.62 Å", "adsorbate O (which had bonds to 1 C) to surface Si, 1.69 Å"], "energy_from_the_same_zero_eV": -1.82}, {"binding": "1 of its C is bonded to 1 Ni of the surface; its W is bonded to 1 Ni of the surface; 2 of its O are each bonded to 1 Si of the surface; 1 of its C is bonded to 1 Ni and 1 Si of the surface. Within the slab 3 Ni–Si bonds opened.", "closest_bonds": ["adsorbate C (which had bonds to 1 O and 1 W) to surface Ni, 1.84 Å", "adsorbate W (which had bonds to 6 C) to surface Ni, 2.79 Å"], "energy_from_the_same_zero_eV": -1.81}], "structure": {"about": "In Å, from the slab's nearest atom, with z along the outward normal.", "cell_ang": [[10.179, 0.0, 0.0], [0.0, 11.095, 0.0], [0.0, 0.0, 28.0]], "adsorbate": ["W 0.17 -3.99 2.50", "C 1.03 -5.67 1.43", "O 2.03 -6.49 1.52", "C -2.08 -4.47 2.01", "O -2.96 -4.93 2.62", "C 0.29 -2.20 1.48", "O 0.08 -0.94 1.50", "C -0.28 -5.39 3.92", "O -0.57 -6.17 4.70", "C 1.96 -3.75 3.35", "O 3.00 -3.60 3.81", "C -0.65 -2.65 3.79", "O -1.05 -1.86 4.51"], "nearest_atoms_of_the_slab": ["Si 0.00 0.00 0.00", "Si 2.43 -7.48 0.06", "Si -0.01 -5.45 -0.08", "Ni -1.64 -3.83 0.31", "Ni 0.91 -3.26 0.06", "Si 2.76 -1.86 -0.08", "Si -2.67 -1.70 0.01", "Ni -4.24 -3.28 -0.08", "Si -0.73 -2.79 -1.57", "Ni 0.82 -9.02 -0.19", "Ni 0.99 -1.31 -1.64", "Si 1.81 -4.64 -1.60", "Ni 0.96 -6.83 -1.67", "Ni 3.43 -3.99 -0.16", "Ni -1.73 1.43 -0.14", "Ni 3.49 -6.17 -1.56", "Si -5.06 -5.42 -0.06", "Ni -1.57 -0.62 -1.64", "Si -3.14 -4.55 -1.51", "Si -2.54 -7.57 0.02", "Ni 3.39 -9.62 -0.12"]}}, "as_the_other_functionals_relaxed_it": {"rev-vdW-DF2": {"lattice_longer_by_percent": 0.9, "binding": "2 of its C are each bonded to 1 Ni of the surface; 1 of its C is bonded to 1 Si of the surface; 2 of its O are each bonded to 1 Si of the surface.", "bond_from_its_C_to_Ni_ang": 1.89, "clean_slab's_largest_move_from_r²SCAN+rVV10's_scaled_one_ang": 0.5}}, "orbital_levels_from_the_vacuum_eV": {"about": "An empty level within 1.2 eV of the vacuum is left out.", "r²SCAN+rVV10": {"free_adsorbate": {"highest_filled": -6.6, "lowest_empty": -2.74}}}, "runs_below": "They are those on the slab with its adsorbate, and any that ran out of memory. The references' had like inputs, and are left out with their warnings. The first steps were stopped after six on purpose, which the DFT code can call a failure.", "run_times": ["relaxations with a learned potential, and not DFT (93 atoms): 39 s on one shared H100.", "search for poses with the learned potential PET-MAD-S 1.6.0 and D3 (93 atoms): 1,329 s on 16 vCPUs (AMD EPYC).", "r²SCAN+rVV10 first steps from several poses in the DFT code, 3 runs (93 atoms): 276 to 2,289 s each on 8 vCPUs (AMD EPYC, Intel Xeon).", "r²SCAN+rVV10 relaxation, 4 runs (93 atoms): 340 to 1,358 s each on 8 vCPUs (AMD EPYC, Intel Xeon).", "r²SCAN+rVV10 single point, 2 runs (93 atoms): 767 to 780 s each on 16 vCPUs (AMD EPYC).", "r²SCAN+rVV10 single point, 2 runs (93 atoms): 403 to 816 s each on 8 vCPUs (AMD EPYC, Intel Xeon).", "rev-vdW-DF2 relaxation (93 atoms): 403 s on 8 vCPUs (AMD EPYC).", "rev-vdW-DF2 single point (93 atoms): 93 s on 8 vCPUs (AMD EPYC).", "vdW-DF2 relaxation (93 atoms): 504 s on 8 vCPUs (Intel Xeon).", "vdW-DF2 single point (93 atoms): 123 s on 8 vCPUs (AMD EPYC)."]}